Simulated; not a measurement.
{"formula": "Sr2NiIr3Sn4", "space_group": "P-4m2", "property": "relaxed structure and formation energy", "method": {"name": "r²SCAN", "program": "our DFT code", "known_error": "On alloys and other crystals with few anions or none in our tests, it missed measured formation enthalpies by 0.05 eV per atom and volumes by 1.5% on average. Its competing phases and elements may have used any of our builds. Put on one zero, their energies agreed within 0.13 meV per atom in nine of ten, but about one magnetic run in fifty ended in another state."}, "notes": ["A learned potential took the relaxation's first steps, and DFT finished it. No distortion of lower symmetry was looked for, except any that an order of spins or orbitals brings, so the crystal may be unstable against one.", "The values with spin–orbit coupling rest on a further run, with no atom moved. All the others leave it out. In our tests on six compounds, our DFT code and VASP differed by 0.01 eV per atom on average in the coupling's effect on the formation energy.", "The hull is built from a list of measured and predicted phases of these elements, in the same method. Most of those were relaxed by a learned potential and then loosely by DFT, which in a few left the potential's cell as it was.", "In our tests the cohesive energies of 22 transition metals missed by 0.4 eV per atom on average, and a compound carries its elements' errors in proportion.", "The states at the Fermi level are averaged over about 0.1 eV.", "A label such as Ir1 counts that element's sites, in the structure's order.", "Our list of phases has no other structure of this formula, so none was compared.", "r²SCAN puts grey tin, the reference for Sn, about 0.1 eV per atom too far below white tin, the metal (against the real difference in Mehl et al., arXiv:2010.07168). So a metal's formation energy can be about 0.1 eV too high for each Sn atom, as our fit to measured intermetallics also finds, with a wide scatter. That changes its energy above the hull only where elemental Sn is a competing phase."], "structure": {"cell": {"a": 4.562, "c": 10.635}, "sites": [["Sr", "2g", 0, 0.5, 0.2429], ["Ni", "1a", 0, 0, 0], ["Ir", "1b", 0.5, 0.5, 0], ["Ir", "2g", 0, 0.5, 0.6312], ["Sn", "1c", 0.5, 0.5, 0.5], ["Sn", "1d", 0, 0, 0.5], ["Sn", "2g", 0, 0.5, 0.8798]], "relaxed_in": "r²SCAN", "before_relaxation": {"source": "a calculated one from the Alexandria database", "space_group": "P-4m2", "cell": {"a": 4.625, "c": 10.631}, "sites": [["Sr", "2g", 0, 0.5, 0.2421], ["Ni", "1a", 0, 0, 0], ["Ir", "1b", 0.5, 0.5, 0], ["Ir", "2g", 0, 0.5, 0.6302], ["Sn", "1c", 0.5, 0.5, 0.5], ["Sn", "1d", 0, 0, 0.5], ["Sn", "2g", 0, 0.5, 0.8802]]}}, "values": {"formation_energy_eV_per_atom": -0.475, "energy_above_hull_meV_per_atom": 30, "cohesive_energy_eV_per_atom": 4.74, "band_gap_eV": 0.0, "states_at_fermi_level_per_eV_per_atom": 0.68, "unenhanced_sommerfeld_coefficient_mJ_per_K2_per_mol_of_atoms": 1.6, "density_g_per_cm3": 9.65, "volume_Å3_per_atom": 22.13, "magnetic_order": "none", "formation_energy_with_spin_orbit_eV_per_atom": -0.462, "band_gap_with_spin_orbit_eV": 0.0, "states_at_fermi_level_with_spin_orbit_per_eV_per_atom": 0.69, "dimensions_of_bonding": 3, "is_polar": false, "nearest_neighbours_Å": {"Ir–Sn": 2.61, "Ni–Sn": 2.61, "Sr–Ni": 3.45}, "neighbours": {"Sr": "2 Ni at 3.45 Å, 6 Ir (2 at 3.45 and 4 at 3.49 Å) and 8 Sn (4 at 3.48 and 4 at 3.56 Å) [1 more Sn at 3.86 Å]", "Ni": "4 Sn at 2.61 Å, 4 Ir at 3.23 Å and 4 Sr at 3.45 Å", "Ir1": "4 Sn at 2.61 Å, 4 Ni at 3.23 Å and 4 Sr at 3.45 Å", "Ir2": "5 Sn (1 at 2.64 and 4 at 2.67 Å) and 4 Sr at 3.49 Å", "Sn1 and Sn2": "4 Ir at 2.67 Å, 4 Sn at 3.23 Å and 4 Sr at 3.56 Å [distorted cuboctahedron]", "Sn3": "2 Ni at 2.61 Å, 3 Ir (2 at 2.61 and 1 at 2.64 Å) and 4 Sr at 3.48 Å [1 more Sr at 3.86 Å]"}, "lowest_mixture_of_other_formulas": [{"formula": "Sr3Ir4Sn4", "space_group": "I-43m", "share_of_atoms": 0.367, "formation_energy_eV_per_atom": -0.583, "structure_is_from": "the Materials Project"}, {"formula": "SrIr2Sn2", "space_group": "P4/nmm", "share_of_atoms": 0.333, "formation_energy_eV_per_atom": -0.524, "structure_is_from": "OQMD"}, {"formula": "Ni3Sn2", "space_group": "Pnma", "share_of_atoms": 0.167, "formation_energy_eV_per_atom": -0.215, "structure_is_from": "the Materials Project"}, {"formula": "SrIrSn2", "space_group": "Cmcm", "share_of_atoms": 0.133, "formation_energy_eV_per_atom": -0.606, "structure_is_by_analogy": true}], "energy_above_that_mixture_meV_per_atom": 30}, "notes_on_the_results": {"notes": ["The formation energy is relative to fcc Sr (ferromagnetic in r²SCAN, unlike the real metal; the moments lower that metal by about 8 meV per Sr atom), ferromagnetic fcc Ni, fcc Ir and grey Sn.", "No lower state came from starting with parallel or opposed spins."]}, "run_times": {"relaxation_and_ground_state": ["The learned potential PET-OMat, first guess at the structure, which DFT may not use (10 atoms): 7 s on 4 vCPUs (AMD EPYC).", "Our DFT code, r²SCAN single point, 8 runs: from 18 s (10 atoms, 144 k-points, light settings) to 98 s (20 atoms, 72 k-points, spin-polarised, light settings) on 4 vCPUs (AMD EPYC), summing to 6.1 min.", "Our DFT code, r²SCAN single point (20 atoms, 72 k-points, spin-polarised, light settings): 24 s on 16 vCPUs (AMD EPYC).", "Our DFT code, r²SCAN relaxation (10 atoms, 192 k-points, 5 steps): 14 s on 16 vCPUs (AMD EPYC).", "Our DFT code, r²SCAN single point with band energies (10 atoms, 196 k-points, bands at 121 k-points): 19 s on 16 vCPUs (AMD EPYC).", "Our DFT code, r²SCAN single point with density of states (10 atoms, 147 k-points, 1,176-point k-mesh for the density of states): 15 s on 16 vCPUs (AMD EPYC).", "Our DFT code, r²SCAN+SOC single point with density of states (10 atoms, 147 k-points, 1,176-point k-mesh for the density of states): 48 s on 16 vCPUs (AMD EPYC).", "Together these used 57 vCPU-minutes."]}}